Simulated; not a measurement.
{"formula": "Y2BiSe", "space_group": "R-3m", "property": "orbital make-up of the electronic states", "method": {"name": "r²SCAN+rVV10, with Löwdin's projections of the states", "program": "our DFT code", "known_error": "In our tests on 61 crystals, our DFT code and VASP agreed within 0.05 eV on a centre and 1 point on a share nine times in ten, but another choice of orbitals often changes a share by 10 to 60% of itself, and typically moves a centre by 0.1 eV, or by 0.3 for an early metal's d and 0.7 for a metal's p."}, "notes": ["Our DFT code projects the states on free atoms' orbitals, made orthogonal by Löwdin's method, and our own script averages over energy, so counts and shares are approximate.", "A shell's centre is the mean energy of the middle 80% of its filled states, over all its element's atoms, and its marks are the means around their 10% and 90% points. Its count includes its share of the bonds, so a formally empty shell has one too.", "Energies are from the Fermi level, and states are counted down to −17 eV. A shell may have gaps between its marks, so its centre is a mean and needn't be a level. Weight in a distant band can pull a mark far out, and the centre too.", "Densities of states are of both spins, and are converged to about 5%, except beside narrow peaks and in dips. Those at the Fermi level are averaged over about 0.1 eV, so beside a steep edge they take in its tail.", "The rest of the states lies in shells that aren't named, such as most elements' outer s, or in no orbital, as between the atoms. Most metals' empty p shells aren't projected on, so their neighbours' counts and shares take in part of that weight.", "The d shell of Y is wide enough to take in part of the neighbours' states, so its weight in the filled states and at the Fermi level can be too high.", "These states are calculated without spin–orbit coupling, which would split Bi 6p and Se 4p."], "values": {"filled_shells": {"Y 4d": {"electrons_per_atom": 2.1, "centre_eV": null, "lower_mark_eV": null, "upper_mark_eV": -0.4}, "Bi 6s": {"electrons_per_atom": 1.6, "centre_eV": -11.39, "lower_mark_eV": -11.7, "upper_mark_eV": -10.8}, "Bi 6p": {"electrons_per_atom": 3.8, "centre_eV": -2.79, "lower_mark_eV": -4.3, "upper_mark_eV": -1.6}, "Se 4p": {"electrons_per_atom": 4.6, "centre_eV": -5.13, "lower_mark_eV": -5.9, "upper_mark_eV": -3.9}}, "states_at_the_fermi_level_per_eV_per_atom": 0.42, "mean_states_per_eV_per_atom_in_ranges_from_the_fermi_level": {"−1.5 to 0 eV": 0.22, "−0.3 to 0 eV": 0.38, "0 to 0.3 eV": 0.41, "0 to 1.5 eV": 0.58}, "shares_at_the_fermi_level_percent": {"Y 4d": 80, "Bi 6p": 8, "Se 4p": 4, "the rest": 8}, "states_at_the_fermi_level_per_eV_per_atom_of_its_element": {"Y 4d": 0.67, "Bi 6s": 0.005, "Bi 6p": 0.13, "Se 4p": 0.06}}, "structure": {"cell": {"a": 4.253, "c": 20.88}, "sites": [["Y", "6c", 0, 0, 0.2437], ["Bi", "3a", 0, 0, 0], ["Se", "3b", 0, 0, 0.5]], "relaxed_in": "r²SCAN+rVV10", "starting_structure": "a calculated one from the Alexandria database"}, "ground_state": {"method": "r²SCAN+rVV10", "program": "our DFT code", "energy_above_hull_meV_per_atom": 25, "magnetic_order": "none"}, "notes_on_the_results": {"notes": ["Part of Y 4d lies far down, among the s bands, which pull its lower mark down to −9.4 eV, and can pull its centre too, which comes out at −3.27 eV, so neither is given as a value.", "Within 1.5 eV of the Fermi level the density of states, per eV and atom and averaged over about 0.1 eV, is highest (0.90) at +1.30 eV. Within 1.5 eV of the Fermi level it is lowest (0.13) at −1.05 eV."]}, "run_times": {"this_property": ["Our DFT code, r²SCAN+rVV10 single point with density of states (4 atoms, 10×10×10 k-mesh, 18×18×18 k-mesh for the density of states): 14 s on 16 vCPUs (AMD EPYC)."]}}